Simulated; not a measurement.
{"formula": "Ca3HgCl8", "space_group": "R-3m", "property": "one free layer's structure and bands, and the energy to peel it off the crystal", "method": {"name": "r²SCAN+rVV10, with HSE06 for the gap that is marked so", "program": "dft", "known_error": "In our tests its exfoliation energies lay within the wide scatter of measurements for three crystals and 35% under the one measurement for a fourth, the gaps of 11 monolayers were on average a fifth narrower than tunnelling spectra give on a substrate (which itself narrows them), and the ionisation energies of three dichalcogenides were within 0.15 eV of the usual values on a substrate, so that with the narrow gaps their affinities came out 0.4 to 0.6 eV too large, while wide-gap BN's ionisation energy was 1.5 eV too small. Those tests were all without HSE06."}, "notes": ["The layer's other figures leave out spin–orbit coupling.", "The shortest contact between the crystal's layers is Cl–Cl.", "The layer was relaxed with about 14 Å of vacuum between its images, keeping its symmetry, and wasn't tested for distortions or unstable vibrations. Its cell is converged to about 0.3% by its stress, with any steps made between relaxations in fixed cells.", "The space group and the ground state are the bulk crystal's, as are the sizes of the errors in the later notes, though their warnings about the method hold for the layer too.", "The remaining notes are on the crystal's structure and ground state.", "The gap of a halide in r²SCAN+rVV10 is typically 25 to 35% too narrow, by our tests."], "caution": "Some of these results are doubtful; see the notes after them.", "values": {"exfoliation_energy_meV_per_Å2": 10.8, "exfoliation_energy_meV_per_atom": 51, "layer_band_gap_eV": 3.23, "layer_gap_is_direct": null, "layer_least_direct_gap_eV": 3.28, "layer_least_direct_gap_at": "Γ", "layer_band_gap_hse06_eV": 4.1, "layer_band_gap_with_spin_orbit_eV": 3.19, "layer_ionisation_energy_eV": 8.08, "layer_electron_affinity_eV": 4.86, "layer_magnetic_order": "none", "layer_thickness_between_outermost_nuclei_Å": 2.89, "layer_strain_when_freed_percent": -0.7, "layer_spacing_in_the_crystal_Å": 5.69, "shortest_contact_between_layers_Å": 3.68}, "structure": {"free_layer": {"layer_group_in_its_standard_setting": "p-3m1", "cell": {"a": 8.031, "b": 8.031, "gamma": 120.0}, "columns": ["element", "x", "y", "height_Å"], "atoms": [["Ca", 0.0, 0.5, 0.0], ["Ca", 0.5, 0.0, 0.0], ["Ca", 0.5, 0.5, 0.0], ["Hg", 0.0, 0.0, 0.0], ["Cl", 0.1644, 0.3289, -1.443], ["Cl", 0.1644, 0.8356, -1.443], ["Cl", 0.6711, 0.8356, -1.443], ["Cl", 0.6667, 0.3333, -1.425], ["Cl", 0.3333, 0.6667, 1.425], ["Cl", 0.3289, 0.1644, 1.443], ["Cl", 0.8356, 0.1644, 1.443], ["Cl", 0.8356, 0.6711, 1.443]], "relaxed_in": "r²SCAN+rVV10"}, "bulk_crystal": {"cell": {"a": 8.09, "c": 17.065}, "sites": [["Ca", "9d", 0.5, 0, 0.5], ["Hg", "3b", 0, 0, 0.5], ["Cl", "6c", 0, 0, 0.2482], ["Cl", "18h", 0.1642, 0.8358, 0.5832]], "relaxed_in": "r²SCAN+rVV10", "starting_structure": "a calculated one from the Alexandria database"}}, "ground_state": {"method": "r²SCAN+rVV10", "program": "dft", "energy_above_hull_meV_per_atom": 40, "magnetic_order": "none"}, "notes_on_the_results": {"notes": ["The layer's gap comes out indirect, with its valence top at M and its conduction bottom at Γ, but by under 0.1 eV, too little for the method to settle.", "In HSE06, by the DFT code, at the same positions and without spin–orbit coupling, the layer's gap is 4.10 eV, direct or nearly so. The crystal's gap in HSE06 is 3.65 eV.", "In the DFT code's r²SCAN+rVV10, the layer's gap is 3.19 eV with spin–orbit coupling and 3.23 eV without.", "The remaining notes are on the crystal's structure and ground state.", "The crystal's relaxation began in space group C2/m with 12 atoms in the primitive cell, and ended within 0.03 Å of the higher symmetry of space group R-3m."]}, "run_times": {"this_property": ["r²SCAN+rVV10 single point, 11 runs (12 atoms): from 13 s to 26 s (both of those: 45 k-points) on 4 vCPUs (Intel Xeon), summing to 3.5 min.", "r²SCAN+rVV10 relaxation in a fixed cell, 3 runs (12 atoms, 9 k-points, cell with vacuum, 4 steps): 24 to 33 s each on 4 vCPUs (Intel Xeon), summing to 90 s.", "r²SCAN+rVV10 single point with band energies, 4 runs (12 atoms, 9 k-points, cell with vacuum): from 20 s to 32 s (both of those: bands at 44 k-points) on 16 vCPUs (Intel Xeon), summing to 1.7 min.", "HSE06 single point with band energies (12 atoms, 9 k-points, bands at 2 k-points, cell with vacuum): 21 s on 32 vCPUs (Intel Xeon).", "HSE06 single point with band energies (12 atoms, 3×3×3 k-mesh, bands at 1 k-point): 18 s on 16 vCPUs (Intel Xeon).", "r²SCAN+rVV10+SOC single point with band energies (12 atoms, 9 k-points, bands at 10 k-points, cell with vacuum): 30 s on 16 vCPUs (Intel Xeon).", "Together these used 72 vCPU-minutes."]}}